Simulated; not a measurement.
{"formula": "Ba2ScSbO6", "space_group": "Fm-3m", "property": "lattice thermal conductivity", "of": {"temperature_K": 300}, "method": {"name": "the phonons' Boltzmann equation with three-phonon, four-phonon and isotope scattering, and wave-like tunnelling between branches, on forces from r²SCAN", "program": "The DFT code, phono3py 4.13 and FourPhonon 1.3, with our own scripts for the force constants", "known_error": "In our test of r²SCAN near 300 K on 44 crystals that are bonded in three dimensions, it lay typically 13% above single crystals' measured values and 50% above polycrystals', and one in ten was off by a factor of 2."}, "notes": ["The crystal is taken as perfectly ordered, and any mixing of its elements on one kind of site, as in a solid solution, would usually lower the conductivity, and greatly if their masses differ widely.", "The conductivity is a mean over directions, for the perfect lattice as it is at 0 K, whether or not that survives to this temperature.", "The force constants were fitted to the forces in 52 randomly displaced supercells, with Born charges found by perturbation theory with r²SCAN.", "The strongest bonds set the cubic forces' share, which says little of a loosely held atom.", "The carriers' medians are weighted by the heat that each mode carries, and that of the free path needn't be the product of the other two. These medians follow whichever modes still carry the heat, so more scattering can raise them.", "Branches are counted from the lowest at each wavevector.", "The phonons' mesh has 729 wavevectors, and a listed mode's share of the heat is that of all its equivalent wavevectors together. The modes nearest Γ also stand for the longer waves that the mesh misses, so their shares, and those of the lowest frequencies, depend on the mesh.", "Tunnelling between branches is in the conductivity, and is left out of the shares of the heat and of the medians.", "The grains' walls are taken to scatter every phonon.", "Wavevectors q are in the reciprocal axes of the conventional cell.", "The values leave out spin–orbit coupling.", "The remaining notes are on the crystal's structure and ground state.", "The gap in r²SCAN is typically 20 to 30% too narrow, by our tests."], "values": {"conductivity_W_per_m_K": 8.9, "isotopically_pure_conductivity_W_per_m_K": 9.0, "conductivity_in_100_nm_grains_W_per_m_K": 5.5, "frequency_below_which_heat_is_carried_in_100_nm_grains_cm-1": {"50%": 102, "90%": 308}, "percent_of_heat_by_the_lowest_three_branches_in_100_nm_grains": 50, "lattice_thermal_diffusivity_mm2_per_s": 3.7, "isochoric_heat_capacity_MJ_per_m3_K": 2.42, "heat_carriers": {"median_free_path_nm": 61, "median_speed_km_per_s": 3.2, "median_lifetime_ps": 14, "percent_of_heat_capacity_that_carries_half_the_heat": 0.84}, "frequency_below_which_heat_is_carried_cm-1": {"50%": 70, "90%": 229}, "percent_of_heat_by_frequency_cm-1": {"0 to 50": 20, "50 to 100": 47, "100 to 150": 7, "150 to 200": 12, "200 to 250": 4, "250 to 300": 3, "300 to 350": 3, "over 350": 4}, "percent_of_heat_by_branch": {"1": 19, "2": 20, "3": 29, "4": 2, "5": 0, "6": 3, "7 to 30": 26}, "modes_that_carry_the_most_heat": [{"branch": 3, "at": "q = (1/9, 1/9, 1/9)", "equivalent_wavevectors": 8, "frequency_cm-1": 51, "speed_km_per_s": 6.3, "lifetime_ps": 50, "percent_of_heat": 13.6}, {"branch": 3, "at": "q = (2/9, 0, 0)", "equivalent_wavevectors": 6, "frequency_cm-1": 57, "speed_km_per_s": 5.8, "lifetime_ps": 34, "percent_of_heat": 5.5}, {"branch": 3, "at": "q = (1/3, 1/9, 1/9)", "equivalent_wavevectors": 24, "frequency_cm-1": 90, "speed_km_per_s": 4.7, "lifetime_ps": 13, "percent_of_heat": 4.1}, {"branch": 2, "at": "q = (1/9, 1/9, 1/9)", "equivalent_wavevectors": 8, "frequency_cm-1": 30, "speed_km_per_s": 3.6, "lifetime_ps": 44, "percent_of_heat": 4.0}, {"branch": 1, "at": "q = (1/9, 1/9, 1/9)", "equivalent_wavevectors": 8, "frequency_cm-1": 30, "speed_km_per_s": 3.6, "lifetime_ps": 44, "percent_of_heat": 4.0}, {"branch": 3, "at": "q = (2/9, 2/9, 0)", "equivalent_wavevectors": 12, "frequency_cm-1": 80, "speed_km_per_s": 5.3, "lifetime_ps": 16, "percent_of_heat": 3.6}, {"branch": 2, "at": "q = (2/9, 2/9, 0)", "equivalent_wavevectors": 12, "frequency_cm-1": 49, "speed_km_per_s": 3.5, "lifetime_ps": 36, "percent_of_heat": 3.5}, {"branch": 2, "at": "q = (1/3, 1/9, 1/9)", "equivalent_wavevectors": 24, "frequency_cm-1": 56, "speed_km_per_s": 3.2, "lifetime_ps": 22, "percent_of_heat": 3.2}], "heat_capacity_weighted_anharmonic_linewidth_percent_of_frequency": 1.5, "cubic_forces_at_classical_thermal_displacements_percent_of_harmonic": 14, "four_phonon_percent_of_heat_carrying_phonons_scattering": 7, "tunnelling_percent_of_conductivity": 3}, "structure": {"cell": {"a": 8.221}, "sites": [["Ba", "8c", 0.25, 0.25, 0.25], ["Sc", "4a", 0, 0, 0], ["Sb", "4b", 0.5, 0.5, 0.5], ["O", "24e", 0.257, 0, 0]], "relaxed_in": "r²SCAN", "starting_structure": "a calculated one from the Materials Cloud three-dimensional crystals database, as copied in the data set Massive Atomic Diversity"}, "ground_state": {"method": "r²SCAN", "program": "dft", "energy_above_hull_meV_per_atom": 0, "magnetic_order": "none"}, "notes_on_the_results": {"notes": ["The conductivity would be 8% higher without four-phonon scattering, and 1% lower in the relaxation-time approximation.", "Our own correction for the longest sound waves, which phono3py's mesh samples poorly, gives 16% of the conductivity.", "Tunnelling isn't calculated again for the mean values without four-phonon scattering, with one isotope of each element and in grains, but is held at 0.30 W/(m K).", "By the fitted force constants, the lowest optical mode at Γ is 121 cm⁻¹, with 100% of its kinetic energy on Ba; and the lowest mode of the waves that double the cell, at X, is 96 cm⁻¹, moving the atoms mostly along the wavevector, with 100% of its kinetic energy on Ba.", "A separate calculation of its harmonic spectrum, by frozen waves, found no imaginary mode at its own wavevectors."]}, "run_times": {"this_property": ["Drawing of randomly displaced supercells: 1 s on 4 vCPUs (Intel Xeon).", "r²SCAN single point, 34 runs: from 12 s (30 atoms, 12 k-points) to 28 s (40 atoms, 12 k-points) on 4 vCPUs (AMD EPYC), summing to 11 min.", "r²SCAN single point, 22 runs (50 atoms): from 8 s (2×2×2 k-mesh) to 16 s (12 k-points) on 16 vCPUs, summing to 3.9 min.", "r²SCAN DFPT permittivity and Born charges with their ground state (10 atoms, 4×4×4 k-mesh, further k-points of its own for the field's response): 12 s on 4 vCPUs (Intel Xeon 6975P-C).", "phono3py and FourPhonon, phonon Boltzmann transport with three-phonon scattering and randomly sampled four-phonon processes, after a fit of force constants to given forces (10 atoms, 729 three-phonon q-points): 43 s on 16 vCPUs (Intel Xeon).", "Together these used 2.0 vCPU-hours."]}}